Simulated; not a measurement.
{"formula": "TlLa(CO3)2", "space_group": "C2/c", "property": "relaxed structure and formation energy", "method": {"name": "r²SCAN", "program": "our DFT code", "known_error": "On oxides and halides in our tests, it missed measured formation enthalpies by 0.07 eV per atom and volumes by 1% on average. Its competing phases and elements may have used any of our builds. Put on one zero, their energies agreed within 0.13 meV per atom in nine of ten, but about one magnetic run in fifty ended in another state."}, "notes": ["A learned potential took the relaxation's first steps, and DFT finished it. No distortion of lower symmetry was looked for, except any that an order of spins or orbitals brings, so the crystal may be unstable against one.", "The values with spin–orbit coupling rest on a further run, with no atom moved. All the others leave it out. In our tests on six compounds, our DFT code and VASP differed by 0.01 eV per atom on average in the coupling's effect on the formation energy.", "The hull is built from a list of measured and predicted phases of these elements, in the same method. Most of those were relaxed by a learned potential and then loosely by DFT, which in a few left the potential's cell as it was.", "Without spin–orbit coupling, which lowers free atoms of Tl, Pb, Bi and Po, the cohesive energy is too high.", "A label such as O1 counts that element's sites, in the structure's order.", "Our list of phases has no other structure of this formula, so none was compared.", "The gap in r²SCAN is typically 20 to 30% too narrow, by our tests.", "With spin–orbit coupling a gap in r²SCAN is usually too narrow, so it needn't be nearer the real one than the gap without."], "structure": {"cell": {"a": 9.034, "b": 9.838, "c": 7.263, "beta": 112.28}, "sites": [["Tl", "4e", 0, 0.1188, 0.25], ["La", "4e", 0, 0.6073, 0.25], ["C", "8f", 0.2325, 0.385, 0.2644], ["O", "8f", 0.093, 0.3864, 0.1185], ["O", "8f", 0.171, 0.213, 0.7148], ["O", "8f", 0.2338, 0.0146, 0.6134]], "relaxed_in": "r²SCAN", "before_relaxation": {"source": "a calculated one from the Alexandria database", "space_group": "C2/c", "cell": {"a": 9, "b": 10.014, "c": 7.404, "beta": 111.74}, "sites": [["Tl", "4e", 0, 0.1178, 0.25], ["La", "4e", 0, 0.6023, 0.25], ["C", "8f", 0.2314, 0.38, 0.2554], ["O", "8f", 0.0913, 0.3865, 0.111], ["O", "8f", 0.1755, 0.2199, 0.7266], ["O", "8f", 0.2325, 0.0219, 0.6212]]}}, "values": {"formation_energy_eV_per_atom": -2.082, "energy_above_hull_meV_per_atom": 3, "cohesive_energy_eV_per_atom": 5.91, "band_gap_eV": 4.88, "gap_is_direct": true, "least_direct_gap_eV": 4.88, "density_g_per_cm3": 5.15, "volume_Å3_per_atom": 14.93, "magnetic_order": "none", "formation_energy_with_spin_orbit_eV_per_atom": -2.063, "band_gap_with_spin_orbit_eV": 4.6, "least_direct_gap_with_spin_orbit_eV": 4.6, "dimensions_of_bonding": 3, "is_polar": false, "nearest_neighbours_Å": {"C–O": 1.27, "La–O": 2.42, "Tl–O": 2.87}, "neighbours": {"Tl": "10 O at 2.87 to 3.33 Å [2 more O at 3.66 Å]", "La": "8 O at 2.42 to 2.64 Å", "C": "3 O (1 at 1.27, 1 at 1.28 and 1 at 1.30 Å)", "O1": "1 C at 1.30 Å, 2 La at 2.48 and 2.64 Å and 1 Tl at 3.03 Å", "O2": "1 C at 1.27 Å, 1 La at 2.42 Å and 2 Tl at 3.27 and 3.33 Å", "O3": "1 C at 1.28 Å, 1 La at 2.53 Å and 2 Tl at 2.87 and 2.96 Å"}, "shortest_distances_of_other_pairs_Å": {"Tl–C": 3.33}, "lowest_mixture_of_other_formulas": [{"formula": "La2(CO3)3", "space_group": "I2_13", "share_of_atoms": 0.7, "formation_energy_eV_per_atom": -2.454, "structure_is_from": "our own calculations"}, {"formula": "Tl2CO3", "space_group": "C2/m", "share_of_atoms": 0.3, "formation_energy_eV_per_atom": -1.226, "structure_is_from": "the Materials Project"}], "energy_above_that_mixture_meV_per_atom": 3}, "notes_on_the_results": {"notes": ["Through its 10 O, Tl shares edges with 4 Tl, 5 La and 4 C, and corners with 2 La and 2 C. Through its 8 O, La shares edges with 5 Tl, 2 La and 2 C, and corners with 2 Tl and 4 C. Through its 3 O, C shares edges with 2 Tl and 1 La, and corners with 1 Tl and 2 La.", "The formation energy is relative to hcp Tl, double hcp La, graphite and O₂ molecules.", "The relaxed crystal is itself among the listed phases, one from Alexandria.", "No moments survive from a start with parallel spins.", "The band gap is direct, at the zone-boundary point k = (0.5, 0.5, 0). The valence bands are as high at a point near k = (0.31, 0.55, 0.06), to within 0.01 eV. Here k is in the reciprocal axes of the conventional cell."]}, "run_times": {"relaxation_and_ground_state": ["The learned potential PET-MAD, first guess at the structure, which DFT may not use (20 atoms): 17 s on 4 vCPUs (AMD EPYC).", "Our DFT code, r²SCAN single point, 2 runs (20 atoms): 10 s (3×3×3 k-mesh) and 20 s (36 k-points, spin-polarised) on 4 vCPUs (Intel Xeon).", "Our DFT code, r²SCAN relaxation, 2 runs (20 atoms): 12 s (144 k-points, 2 steps) and 20 s (36 k-points, 8 steps) on 16 vCPUs (Intel Xeon).", "Our DFT code, r²SCAN single point with band energies, 2 runs (20 atoms, 36 k-points): 13 s (bands at 76 k-points) and 16 s (bands at 60 k-points) on 16 vCPUs (Intel Xeon).", "Our DFT code, r²SCAN single point with band energies (20 atoms, 36 k-points, bands at 15 k-points): 22 s on 4 vCPUs (Intel Xeon).", "Our DFT code, r²SCAN+SOC single point with band energies, 2 runs (20 atoms, 3×3×3 k-mesh): 18 s (with a search for the band edges over many further k-points) and 20 s (bands at 11 k-points) on 16 vCPUs (Intel Xeon).", "Together these used 31 vCPU-minutes."]}}